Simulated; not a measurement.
{"series": "Capture at the (+1/0) level of Si_i in silicon, alone and with a neighbouring defect", "what_changes": "the neighbour", "about": "These values are gathered from the members' own records, and the series may have further members that aren't given here. A pair of members is compared in the methods that have both. The methods disagree on it if two put it in opposite orders, each by more than any stated margin, and it's otherwise too close to tell if one is within that margin. Signs are counted likewise. A percentage is null where the mean size is within the margin. Agreement between methods doesn't show that they're right.", "quantities": [{"quantity": "the level above the valence band, in eV", "methods_and_checks": ["DFT, in supercells of 120 to 224 sites, with the screened hybrid HSE06, r²SCAN with 1/ε∞ of exact exchange (DD-r²SCAN), the middle-range hybrid HISS and plain r²SCAN. Each has its own band edges and its own curves, along the line between the two charges' minima. A small v is a vacancy. HSE06's levels passed their lab check, missing 55 measured ones, mostly in Si, Ge and GaN, by 0.13 eV on average (10% of the gap), while HISS's and r²SCAN's failed it. HSE06's differences within a host missed by 0.14 eV, nearly their own mean size, its only three in oxides were about 0.4 eV too shallow, and no gate oxide or silicon nitride was checked."], "members": [{"member": "B_Si–Si_i", "note": "0 is never the stable charge. Its own record has further notes.", "HSE06": 0.98, "DD-r²SCAN": 0.89, "HISS": 1.1, "r²SCAN": 0.7}, {"member": "Zn_Si–Si_i", "note": "Its own record has further notes. In Zn_Si–Si_i(+1), Zn has left its site. In Zn_Si–Si_i(0), Zn has left its site.", "HSE06": 0.72, "DD-r²SCAN": 0.66, "HISS": 0.97, "r²SCAN": 0.39}, {"member": "As_Si–Si_i", "note": "Its own record has further notes. In As_Si–Si_i(+1), As has left its site. In As_Si–Si_i(0), As has left its site.", "HSE06": 0.39, "DD-r²SCAN": 0.29, "HISS": 0.46}, {"member": "Pt_Si–Si_i", "note": "Its own record has further notes. In Pt_Si–Si_i(+1), Pt has left its site. In Pt_Si–Si_i(0), Pt has left its site. It's outside the gap in r²SCAN.", "HSE06": 0.03, "DD-r²SCAN": 0.04, "HISS": 0.16, "r²SCAN": -0.07}, {"member": "Au_Si–Si_i", "note": "0 is never the stable charge if another defect of the same atoms counts at +1. Its own record has further notes. In Au_Si–Si_i(+1), Au has left its site. In Au_Si–Si_i(0), Au has left its site.", "HSE06": 0.96, "DD-r²SCAN": 0.95, "HISS": 1.26, "r²SCAN": 0.66}]}, {"quantity": "the mean of the two charges' relaxation energies, in eV", "methods_and_checks": ["DFT, in supercells of 120 to 224 sites, with the screened hybrid HSE06, r²SCAN with 1/ε∞ of exact exchange (DD-r²SCAN), the middle-range hybrid HISS and plain r²SCAN. Each has its own band edges and its own curves, along the line between the two charges' minima. A small v is a vacancy. These missed their lab check: 20 in HSE06, mostly in GaN, were too large by 0.17 eV on average (53% of their mean), as an offset and not a factor, though changes within a host were good to 28%."], "members": [{"member": "B_Si–Si_i", "note": "0 is never the stable charge. Its own record has further notes. HSE06's, DD-r²SCAN's, HISS's and r²SCAN's rest on an extended curve."}, {"member": "Zn_Si–Si_i", "note": "Its own record has further notes. In Zn_Si–Si_i(+1), Zn has left its site. In Zn_Si–Si_i(0), Zn has left its site.", "HSE06": 0.01, "DD-r²SCAN": 0.01, "HISS": 0.01, "r²SCAN": 0.01}, {"member": "As_Si–Si_i", "note": "Its own record has further notes. In As_Si–Si_i(+1), As has left its site. In As_Si–Si_i(0), As has left its site.", "HSE06": 0.3, "DD-r²SCAN": 0.3, "HISS": 0.37, "r²SCAN": 0.26}, {"member": "Pt_Si–Si_i", "note": "Its own record has further notes. In Pt_Si–Si_i(+1), Pt has left its site. In Pt_Si–Si_i(0), Pt has left its site. HSE06's and DD-r²SCAN's rest on an extended curve.", "HSE06": 0.1, "DD-r²SCAN": 0.08, "HISS": 0.16, "r²SCAN": 0.02}, {"member": "Au_Si–Si_i", "note": "0 is never the stable charge if another defect of the same atoms counts at +1. Its own record has further notes. In Au_Si–Si_i(+1), Au has left its site. In Au_Si–Si_i(0), Au has left its site. HSE06's, DD-r²SCAN's, HISS's and r²SCAN's rest on an extended curve.", "HISS": 0.16}]}, {"quantity": "the classical barrier to capturing an electron, in eV, where the level is in the gap and the curves give one under 2.5", "methods_and_checks": ["DFT, in supercells of 120 to 224 sites, with the screened hybrid HSE06, r²SCAN with 1/ε∞ of exact exchange (DD-r²SCAN), the middle-range hybrid HISS and plain r²SCAN. Each has its own band edges and its own curves, along the line between the two charges' minima. A small v is a vacancy. These missed their lab check: half of 16 in HSE06 were 0.12 to 2.3 eV where the measured activation energy is under 0.09, so a high one doesn't show that the real capture is slow."], "members": [{"member": "B_Si–Si_i", "note": "0 is never the stable charge. Its own record has further notes. HSE06's, DD-r²SCAN's, HISS's and r²SCAN's rest on an extended curve."}, {"member": "Zn_Si–Si_i", "note": "Its own record has further notes. In Zn_Si–Si_i(+1), Zn has left its site. In Zn_Si–Si_i(0), Zn has left its site. HSE06's is over 2.5."}, {"member": "As_Si–Si_i", "note": "Its own record has further notes. In As_Si–Si_i(+1), As has left its site. In As_Si–Si_i(0), As has left its site. HSE06's is not found, as too few points count. In HSE06 the carrier moves to other atoms on the way to the conduction band, and the curves follow it."}, {"member": "Pt_Si–Si_i", "note": "Its own record has further notes. In Pt_Si–Si_i(+1), Pt has left its site. In Pt_Si–Si_i(0), Pt has left its site. HSE06's is over 2.5."}, {"member": "Au_Si–Si_i", "note": "0 is never the stable charge if another defect of the same atoms counts at +1. Its own record has further notes. In Au_Si–Si_i(+1), Au has left its site. In Au_Si–Si_i(0), Au has left its site. HSE06's, DD-r²SCAN's, HISS's and r²SCAN's rest on an extended curve.", "HSE06": 0.0, "DD-r²SCAN": 0.02, "HISS": 0.0, "r²SCAN": 0.0}]}, {"quantity": "the classical barrier to capturing a hole, in eV, where the level is in the gap and the curves give one under 2.5", "methods_and_checks": ["DFT, in supercells of 120 to 224 sites, with the screened hybrid HSE06, r²SCAN with 1/ε∞ of exact exchange (DD-r²SCAN), the middle-range hybrid HISS and plain r²SCAN. Each has its own band edges and its own curves, along the line between the two charges' minima. A small v is a vacancy. These missed their lab check: half of 16 in HSE06 were 0.12 to 2.3 eV where the measured activation energy is under 0.09, so a high one doesn't show that the real capture is slow."], "members": [{"member": "B_Si–Si_i", "note": "0 is never the stable charge. Its own record has further notes.", "DD-r²SCAN": 0.09, "r²SCAN": 0.0}, {"member": "Zn_Si–Si_i", "note": "Its own record has further notes. In Zn_Si–Si_i(+1), Zn has left its site. In Zn_Si–Si_i(0), Zn has left its site. HSE06's is over 2.5."}, {"member": "As_Si–Si_i", "note": "Its own record has further notes. In As_Si–Si_i(+1), As has left its site. In As_Si–Si_i(0), As has left its site.", "HSE06": 0.05, "DD-r²SCAN": 0.0, "r²SCAN": 0.04}, {"member": "Pt_Si–Si_i", "note": "Its own record has further notes. In Pt_Si–Si_i(+1), Pt has left its site. In Pt_Si–Si_i(0), Pt has left its site. HSE06's, DD-r²SCAN's and HISS's rest on an extended curve.", "HSE06": 0.01, "DD-r²SCAN": 0.0, "HISS": 0.0}, {"member": "Au_Si–Si_i", "note": "0 is never the stable charge if another defect of the same atoms counts at +1. Its own record has further notes. In Au_Si–Si_i(+1), Au has left its site. In Au_Si–Si_i(0), Au has left its site. HSE06's is not found, as the level stops moving."}]}]}